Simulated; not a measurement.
{"formula": "Ce2NCl2F", "space_group": "Ibam", "property": "relaxed structure and formation energy", "method": {"name": "r²SCAN+U (U = 1 eV on Ce)", "program": "dft", "known_error": "On oxides and halides of Ce and uranium in our tests, it missed measured formation enthalpies by 0.04 eV per atom on average."}, "notes": ["A learned potential took the relaxation's first steps, and DFT finished it. No distortion of lower symmetry was looked for, except any that an order of spins or orbitals brings, so the crystal may be unstable against one.", "The hull is built from a list of measured and predicted phases of these elements, in the same method. Most of those were relaxed by a learned potential and then loosely by DFT, which in a few left the potential's cell as it was.", "The energies of the metals with a U, and of O₂, F₂ and Cl₂, each have a shift that is fitted to measured formation enthalpies.", "In our tests on fluorides of Cr and Co, the method favoured the metal's higher valence by about 0.2 eV per metal atom, which bears on the energy above the hull.", "Our list of phases has no other structure of this formula, so none was compared.", "The electrons with a U may settle in several states, and this is the lowest that a search found in this cell. The moment on Ce is the spin alone, without the orbital moment, which opposes the spin and is usually larger.", "Its gap is called direct or indirect in the zone of the magnetic cell, which is twice as large as the crystal's primitive cell and folds its bands.", "In our tests on UO₂, CeO₂ and CeF₃, the gap in r²SCAN+U was about 1 to 3 eV too narrow (against the measured gaps in Chen and Kaltsoyannis, J. Phys. Chem. C 126, 11426, 2022; Lukens et al., Chemical Science, 2023; and Itoh et al., Journal of Luminescence, 2009).", "r²SCAN+U can choose the wrong magnetic order, or give one to a crystal that really has none."], "caution": "Some of these results are doubtful; see the notes after them.", "values": {"formation_energy_eV_per_atom": -2.928, "energy_above_hull_meV_per_atom": 0, "band_gap_eV": 1.39, "gap_is_direct": true, "least_direct_gap_eV": 1.39, "density_g_per_cm3": 5.36, "volume_Å3_per_atom": 19.83, "magnetic_order": "antiferromagnetic", "kind_of_order_is_decided_in_this_method": false, "net_moment_μB_per_formula_unit": 0.0, "dimensions_of_bonding": 3, "is_polar": false, "nearest_neighbours_Å": {"Ce–N": 2.3, "Ce–F": 2.55, "Ce–Cl": 3.12}, "neighbours": {"Ce": "2 N at 2.30 Å (79° apart), 2 F at 2.55 Å and 5 Cl at 3.12 to 3.27 Å [1 more Cl at 3.79 Å]", "N": "4 Ce at 2.30 Å", "Cl": "5 Ce at 3.12 to 3.27 Å", "F": "4 Ce at 2.55 Å"}, "shortest_distances_of_other_pairs_Å": {"Ce–Ce": 3.56}, "lowest_mixture_of_other_formulas": [{"formula": "Ce2NCl3", "space_group": "Ibam", "share_of_atoms": 0.667, "formation_energy_eV_per_atom": -2.518, "structure_is_from": "the Materials Project"}, {"formula": "Ce2NF3", "space_group": "C2/m", "share_of_atoms": 0.333, "formation_energy_eV_per_atom": -3.596, "structure_is_from": "Alexandria"}], "energy_above_that_mixture_meV_per_atom": -51}, "structure": {"cell": {"a": 5.887, "b": 13.796, "c": 5.86}, "sites": [["Ce", "8j", 0.2154, 0.0904, 0], ["N", "4a", 0, 0, 0.25], ["Cl", "8j", 0.2261, 0.3168, 0], ["F", "4b", 0.5, 0, 0.25]], "relaxed_in": "r²SCAN+U (U = 1 eV on Ce)", "before_relaxation": {"source": "a calculated one, made by putting other elements into a structure from the Materials Project or the Crystallography Open Database and relaxing it with the learned potential PET-OMat", "space_group": "Ibam", "cell": {"a": 5.875, "b": 13.921, "c": 5.789}, "sites": [["Ce", "8j", 0.2137, 0.0915, 0], ["N", "4a", 0, 0, 0.25], ["Cl", "8j", 0.2355, 0.3168, 0], ["F", "4b", 0.5, 0, 0.25]]}}, "notes_on_the_results": {"notes": ["Through its 2 N, 5 Cl and 2 F, Ce shares faces with 4 Ce, edges with 8 Ce, and corners with 4 Ce.", "The formation energy is relative to Ce's fitted energy, N₂ molecules, Cl₂'s fitted energy and F₂'s fitted energy.", "The magnetic order is undecided, since the lowest states are too close to rank with confidence.", "Occupations of the f shells' natural orbitals, out of 1 for each spin, with U = 1 eV on Ce: Ce, majority 0.99, 0.04 × 2, 0.02 × 2, 0.01 × 2 and minority 0.03 × 2, 0.02, 0.01 × 3, 0.00."]}, "run_times": {"relaxation_and_ground_state": ["r²SCAN+U single point, 16 runs: from 10 s (12 atoms, 32 k-points, light settings) to 6.6 min (12 atoms, 36 k-points, spin-polarised) on 4 vCPUs, summing to 24 min.", "r²SCAN+U single point, 5 runs (spin-polarised): from 19 s (24 atoms, 24 k-points, light settings) to 2.5 min (24 atoms, 80 k-points) on 16 vCPUs, summing to 5.8 min.", "r²SCAN+U search for the lowest filling of the orbitals, 2 runs (spin-polarised, light settings): 73 s (24 atoms, 8 k-points) and 4.2 min (12 atoms, 16 k-points) on 4 vCPUs (Intel Xeon).", "r²SCAN+U relaxation (12 atoms, 75 k-points, spin-polarised, 8 steps): 1.8 min on 16 vCPUs (AMD EPYC).", "r²SCAN+U single point with band energies, 2 runs (24 atoms, 80 k-points, spin-polarised): 2.4 min (bands at 4 k-points) and 3.8 min (bands at 48 k-points) on 16 vCPUs (Intel Xeon).", "Together these used 5.6 vCPU-hours."]}}